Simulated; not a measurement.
{"formula": "Re6Se7I4", "space_group": "R3c", "property": "point defect", "of": {"defect": "Se vacancy", "site": ["Se", "18b", 0.0686, 0.3686, 0.169]}, "method": {"name": "HSE06 supercell at one k-point, with the atoms held where r²SCAN+rVV10 left them after a search in PBEsol, and corrected for its size", "program": "VASP 6.6.1, with our DFT code for the band gap and the permittivities, and pydefect 0.10.1 for the correction", "known_error": "Seven anion vacancies' levels were 0.5 eV from measured ones on average."}, "notes": ["The remaining notes are on the crystal's structure and ground state.", "The gap in r²SCAN+rVV10 is typically 20 to 30% too narrow, by our tests.", "With spin–orbit coupling a gap in r²SCAN+rVV10 is usually too narrow, so it needn't be nearer the real one than the gap without."], "caution": "Some of these results are doubtful; see the notes after them.", "values": {"stable_charges": null, "transition_levels": null}, "structure": {"cell": {"a": 10.274, "c": 31.978}, "sites": [["Re", "18b", 0.0175, 0.1544, 0], ["Re", "18b", 0.1561, 0.018, 0.5668], ["Se", "6a", 0, 0, 0.4367], ["Se", "18b", 0.0352, 0.3001, 0.0648], ["Se", "18b", 0.0686, 0.3686, 0.169], ["I", "6a", 0, 0, 0.1397], ["I", "18b", 0.0684, 0.3992, 0.9493]], "relaxed_in": "r²SCAN+rVV10", "starting_structure": "a guess, made by putting other elements into another crystal's structure, and relaxing or resizing it with learned potentials"}, "ground_state": {"method": "r²SCAN+rVV10", "program": "our DFT code", "energy_above_hull_meV_per_atom": 0, "magnetic_order": "none"}, "notes_on_the_results": {"notes": ["Charges from +2 to −2 were calculated, in a supercell of 68 atoms whose images lie 10.3 Å apart. There, at one mean-value k-point, away from Γ, VASP relaxed twelve defect structures with PBEsol, and then, with r²SCAN+rVV10, the best at each charge that the defect held. A relaxation stops, often at its first step in the second functional, once it is predicted to gain under 4 meV more in the first or 8 meV in the second, and that gain is counted. One that runs out of steps may have up to 50 meV left. The size correction (after Kumagai and Oba) uses a static permittivity of 6.3 to 7.3 by axis. Of three sites it is on the one that is lowest at a charge of 0, by 0.05 and 0.35 eV in PBEsol. Its other charges were started only there, and on another site its levels may differ.", "VASP then ran HSE06 on four of the defect's structures and on the perfect cell, with the atoms held. Those are the states that were stable in r²SCAN or might become so, and the hybrid hasn't tested any other charge. The valence-band top is the perfect cell's highest level, moved by r²SCAN's step from its k-point to the true top, and the gap of 2.5 eV is HSE06's by our DFT code. These values leave out spin–orbit coupling, which narrows the ground state's gap by 0.29 eV.", "Its levels in HSE06 aren't settled, since not every run finished soundly.", "Counting from the valence-band top, the study from r²SCAN+rVV10's energies, in the same gap, has (+1/0) at 0.28 eV; (0/−1) at 2.14 eV.", "These further numbers aren't settled. By HSE06's own states, at +1, 0 and −1, (+1/0) lies 0.20 eV above the valence-band top, and (0/−1) lies 0.22 eV below the conduction-band bottom.", "The remaining notes are on the crystal's structure and ground state.", "The ground state's band edges weren't searched for again with spin–orbit coupling, so its gap with that may be too wide."]}, "run_times": {"this_property": ["Our DFT code, r²SCAN single point (34 atoms, 16 k-points): 32 s on 4 vCPUs (Intel Xeon).", "Our DFT code, r²SCAN single point (34 atoms, 50 k-points): 42 s on 16 vCPUs (Intel Xeon).", "Our DFT code, r²SCAN single point with band energies, 3 runs (34 atoms): from 26 s (16 k-points, bands at 19 k-points) to 31 s (16 k-points, bands at 14 k-points) on 16 vCPUs, summing to 84 s.", "Our DFT code, HSE06 single point with band energies (34 atoms, 2×2×2 k-mesh, bands at 1 k-point): 7.7 min on 32 vCPUs (Intel Xeon).", "Our DFT code, r²SCAN DFPT Γ-point phonons, permittivity and Born charges with their ground state (34 atoms, 16 k-points, further k-points of its own for the field's response): 8.0 min on 16 vCPUs (Intel Xeon).", "pydefect, finite-size charge corrections, 14 runs: 2 to 4 s each on 4 vCPUs, summing to 38 s.", "Its runs, timed or not, include those on the perfect crystal, and the semilocal search for the defect's structures."]}}